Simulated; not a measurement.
{"material": "amorphous As₅Se₆₇Te₂₈", "nominal_atomic_percent": {"As": 5.0, "Se": 67.0, "Te": 28.0}, "how_its_cells_were_made": "A learned potential (a NEP) cooled 6 melts of about 100 atoms (starting temperature 1200 K) at 0.7 K/ps, under 0.3 GPa, and another, PET-MAD, annealed them. VASP, in r²SCAN+rVV10 without spin, then relaxed each glass's atoms and volume at 0 K. The melts were cooled under a load, which was chosen to bring six trial glasses near their measured densities. So fast a quench leaves more disorder than a real glass has, and the composition may really crystallise or unmix.", "cell": "Number 5 of 6. One cell's values scatter about the glass's.", "atoms_in_the_cell": {"As": 4, "Se": 66, "Te": 28}, "structure": {"method": "A learned potential's quench, last relaxed in r²SCAN+rVV10 by our DFT code.", "cubic_cell_side_angstrom": 14.709, "positions_angstrom": {"As": [[1.57, 12.72, 13.49], [9.42, 8.54, 3.99], [2.17, 13.49, 3.58], [7.53, 2.24, 9.26]], "Se": [[2.17, 14.63, 0.17], [2.32, 5.3, 4.46], [0.74, 11.49, 6.19], [3.2, 0.03, 5.31], [6.16, 6.65, 5.12], [4.01, 9.38, 7.29], [9.82, 11.35, 9.16], [14.41, 8.81, 8.04], [14.39, 7.66, 1.5], [7.56, 2.83, 12.32], [7.01, 13.64, 4.52], [5.17, 8.93, 14.09], [8.25, 6.91, 11.04], [0.97, 8.89, 9.98], [6.52, 11.41, 4.99], [3.69, 11.43, 10.75], [9.83, 8.26, 12.23], [11.2, 10.1, 0.25], [12.16, 2.48, 9.27], [6.63, 0.66, 12.63], [9.92, 13.51, 6.12], [10.89, 2.01, 0.14], [4.04, 12.84, 2.07], [7.39, 8.55, 2.67], [11.14, 12.46, 12.6], [13.92, 5.43, 2.38], [11.09, 4.88, 5.23], [2.61, 11.43, 4.73], [11.24, 12.73, 7.9], [10.81, 1.47, 12.52], [0.54, 1.37, 13.8], [11.83, 7.09, 12.28], [5.43, 2.73, 0.8], [10.92, 8.83, 7.33], [8.52, 2.1, 0.62], [2.01, 10.86, 0.38], [7.9, 3.71, 3.95], [8.53, 4.23, 8.25], [9.98, 10.88, 4.17], [6.47, 10.54, 12.92], [12.31, 14.47, 12.08], [13.34, 13.02, 0.59], [3.63, 5.85, 0.5], [6.57, 12.27, 14.51], [0.05, 10.52, 11.41], [2.52, 12.59, 9.08], [1.39, 1.86, 8.75], [0.54, 5.2, 13.76], [2.87, 9.3, 13.6], [1.06, 1.91, 2.79], [6.19, 14.4, 10.55], [11.83, 13.46, 2.29], [0.55, 14.64, 7.8], [3.68, 13.08, 12.44], [3.57, 3.2, 12.28], [0.34, 8.86, 3.35], [1.09, 6.05, 6.27], [13.49, 10.64, 0.32], [7.67, 8.34, 9.26], [0.04, 5.21, 9.61], [8.88, 7.71, 7.34], [5.21, 3.02, 9.46], [7.21, 0.99, 7.17], [9.68, 13.68, 1.3], [13.51, 4.04, 12.67], [9.47, 1.1, 6.46]], "Te": [[5.8, 14.63, 2.36], [13.19, 1.17, 5.83], [2.32, 5.57, 8.55], [9.75, 5.11, 2.92], [13.6, 12.5, 4.79], [11.34, 4.93, 13.78], [2.21, 2.64, 5.07], [4.97, 2.57, 5.57], [10.52, 4.34, 9.85], [2.2, 3.35, 14.47], [13.8, 3.5, 7.57], [8.27, 11.49, 1.65], [0.03, 12.69, 9.93], [12.9, 6.49, 4.55], [12.55, 9.96, 4.13], [3.99, 0.7, 9.21], [5.06, 4.74, 2.3], [13.42, 2.59, 3.46], [8.33, 8.18, 0.26], [5.73, 11.39, 7.42], [8.81, 1.39, 3.13], [12.59, 7.02, 8.41], [8.29, 5.41, 0.14], [11.25, 8.14, 1.98], [9.07, 12.73, 11.17], [5.69, 4.48, 13.27], [5.4, 4.96, 6.93], [4.24, 8.35, 5.04]]}}, "density": {"method": "The volume that VASP's r²SCAN+rVV10 gave after the learned potential's quench.", "known_error": "It was about 4% under the measured density in 32 chalcogenide glasses and films.", "g_per_cm3": 4.74}, "thermal_conductivity": {"method": "Calculated by the harmonic theory of Allen and Feldman, in r²SCAN+rVV10 without spin, by our plane-wave PAW DFT code. That relaxed the cell's atoms again at its volume, to 0.003 eV/Å, and found its force constants by perturbation theory, at 300 eV and Γ. They were interpolated to 4×4×4 wavevectors. The long-ranged forces of the Born charges are left out in this cell, where the filled and empty levels at that k-point, which may be a defect's, lie within 0.5 eV, and the levels there are smeared by 0.05 eV. A mode's diffusivity sums its couplings to the others by the heat flux, and we gave that sum's delta function a Gaussian's standard deviation of 0.31 meV, which is four spacings of the lower half of the modes. The modes have Bose–Einstein statistics, and the structure is frozen at every temperature. Anharmonicity, the long free paths of sound waves, any electrons' heat and a film's interfaces are left out.", "known_error": "It usually reads low, and it failed its check on changes. For about 35 chalcogenide glasses and films at room temperature, it gave a median of about 0.75 of the measured value, and 0.6 to 1.15 for eight in ten. Most bulk selenides read about 0.7, as did Ge₂Sb₂Te₅, the best-measured film, while one laboratory's films and two Te-rich glasses mostly read high. It followed the changes among bulk Ge–Ga–Se glasses, but among like tellurides it did worse than assuming none. Other temperatures are unchecked, and many such glasses soften or crystallise below 600 K.", "cautions": ["Some of these results are doubtful; see the notes after them."], "at_300_k_w_per_m_k": 0.13, "along_x_y_and_z_at_300_k_w_per_m_k": [0.136, 0.144, 0.11], "by_temperature_w_per_m_k": {"100 K": 0.123, "150 K": 0.127, "200 K": 0.129, "250 K": 0.13, "300 K": 0.13, "400 K": 0.13, "500 K": 0.131, "600 K": 0.131}, "notes_on_the_results": {"cautions": ["In this cell, some interpolated modes away from Γ are imaginary, and are left out."]}}, "run_times": ["r²SCAN+rVV10 relaxation, perturbation theory and Allen–Feldman sums in our DFT code (98 atoms): 1,245 s on 16 vCPUs (AMD EPYC)."]}